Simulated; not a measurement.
{"formula": "Mg2RuGe2", "space_group": "C2/m", "property": "Bader charges", "method": {"name": "r²SCAN, with Bader's analysis of the density", "program": "our DFT code", "known_error": "In our tests on over 100 crystals, our DFT code's and VASP's mean charges of an element differed by 0.01 e in the median, and by about 0.3 e at most, in perchlorates, where our DFT code's match a calculation with all the electrons."}, "notes": ["Sites are numbered by element in the order of the structure's list, and are given only where an element's atoms differ by 0.05 e or more.", "A Bader charge is not an oxidation state: in a salt it's usually smaller, and in an alloy it also counts how the atoms share the space.", "Our own script averages the atoms' charges, and gives any maximum of the density on a bond between two like atoms of a non-metal or metalloid to those atoms.", "Electrons between the atoms, as in an electride, count as an atom's unless the density has a maximum there."], "values": {"mean_charges_e": {"Mg": 1.59, "Ru": -1.18, "Ge": -1.0}, "charges_of_unlike_sites_e": {"Ge1": -0.51, "Ge2": -1.49}, "mean_basin_volumes_Å3": {"Mg": 6.7, "Ru": 24.0, "Ge": 26.0}}, "structure": {"cell": {"a": 10.014, "b": 4.138, "c": 9.787, "beta": 117.9}, "sites": [["Mg", "4i", 0.0051, 0, 0.176], ["Mg", "4i", 0.19, 0, 0.6118], ["Ru", "4i", 0.2772, 0, 0.1338], ["Ge", "4i", 0.3572, 0, 0.9332], ["Ge", "4i", 0.4863, 0, 0.6214]], "relaxed_in": "r²SCAN", "starting_structure": "a calculated one from the Open Quantum Materials Database"}, "ground_state": {"method": "r²SCAN", "program": "our DFT code", "energy_above_hull_meV_per_atom": 80, "magnetic_order": "none"}, "run_times": {"this_property": ["Our DFT code, r²SCAN single point with Bader charges (10 atoms, 540 k-points): 16 s on 16 vCPUs (AMD EPYC)."]}}